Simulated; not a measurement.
{"formula": "Li2MnNpCl8", "space_group": "P2/m", "property": "magnetic ground state among collinear orders", "method": {"name": "r²SCAN+U (U = 1.7 eV on Mn and 1 eV on Np)", "program": "dft", "known_error": "On oxides and halides with a U in our tests, it told rightly whether a magnet has a net moment or is an antiferromagnet in 158 of 184, missed measured ordered moments by 0.3 μB on average, and gave an order to 10 of 11 that really have none."}, "notes": ["The moments are spins alone, and a site's is that within a sphere whose radius is about 0.4 of its atom's shortest bond.", "A label such as Cl3 counts that element's sites, in the structure's order.", "The values with spin–orbit coupling rest on a further run, with no atom moved and the spins started along c. All the others leave it out. A small change in an actinide's spin doesn't show that the coupling matters little.", "The moments on neptunium are the spins alone, without the orbital moment, which opposes the spin and is usually as large or larger. The real moments on neptunium, and their order, may be quite different, or they may vanish.", "In our tests on five chlorides and bromides, the gap in r²SCAN with a U was up to 1.5 eV too narrow."], "caution": "Some of these results are doubtful; see the notes after them.", "values": {"magnetic_order": "antiferromagnetic", "kind_of_order_is_decided_in_this_method": true, "net_moment_μB_per_formula_unit": 0.0, "site_moments_μB": {"Mn": [4.45, -4.45], "Np": [2.86, -2.86], "Cl3": [0.04, -0.04]}, "with_spin_orbit": {"sizes_of_spin_moments_μB": {"Mn": 4.45, "Np": 2.72}}, "without_it_on_the_same_k_points": {"sizes_of_spin_moments_μB": {"Mn": 4.45, "Np": 2.86}}, "list_of_orders": [{"order": "the ground state's order (spins opposed in all of the Mn–Np pairs at 3.86 Å, none of the Mn–Mn pairs at 6.04 Å and all at 6.25 Å)", "energy_meV_per_magnetic_atom": -2.0}, {"order": "spins opposed in all of the Mn–Np pairs at 3.86 Å, all of the Mn–Mn pairs at 6.04 Å and none at 6.25 Å", "energy_meV_per_magnetic_atom": -1.9}, {"order": "spins opposed in all of the Mn–Np pairs at 3.86 Å, all of the Mn–Mn pairs at 6.04 Å and all at 6.25 Å", "energy_meV_per_magnetic_atom": -1.8}, {"order": "Mn opposed to Np (spins opposed in all of the Mn–Np pairs at 3.86 Å, none of the Mn–Mn pairs at 6.04 Å and none at 6.25 Å)", "energy_meV_per_magnetic_atom": -1.1}, {"order": "parallel spins", "energy_meV_per_magnetic_atom": 0}]}, "structure": {"cell": {"a": 6.046, "b": 7.718, "c": 6.257, "beta": 94.55}, "sites": [["Li", "2i", 0, 0.2203, 0], ["Mn", "1g", 0.5, 0, 0.5], ["Np", "1h", 0.5, 0.5, 0.5], ["Cl", "2m", 0.2265, 0, 0.1873], ["Cl", "2n", 0.2159, 0.5, 0.1683], ["Cl", "4o", 0.2788, 0.249, 0.6723]], "relaxed_in": "r²SCAN+U (U = 1.7 eV on Mn and 1 eV on Np)", "starting_structure": "a calculated one from the Alexandria database"}, "ground_state": {"method": "r²SCAN+U", "program": "dft", "energy_above_hull_meV_per_atom": 29}, "notes_on_the_results": {"notes": ["By their coarse meshes of k-points, the list's energies can be several meV off.", "The crystal's relaxation began in space group P-1 with 12 atoms in the primitive cell, and ended within 0.03 Å of the higher symmetry of space group P2/m.", "Spins are opposed in all of the Mn–Np pairs at 3.86 Å.", "This is the lowest state found from 12 collinear starts. The list's distances and energies, per Mn or Np atom, are from rougher runs with fewer k-points, on the structure relaxed from parallel spins. With the two compared states relaxed and with the full k-points, this state lies 1.7 meV per Mn or Np atom below parallel spins. The list leaves out further states, from −1.3 up.", "The electrons with a U may settle in several states, and this is the lowest that a search found in this cell."]}}